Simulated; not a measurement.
{"formula": "NaHgBF4", "space_group": "C2/m", "property": "orbital make-up of the electronic states", "method": {"name": "r²SCAN, with Löwdin's projections of the states", "program": "our DFT code", "known_error": "In our tests on 61 crystals, our DFT code and VASP agreed within 0.05 eV on a centre and 1 point on a share nine times in ten, but another choice of orbitals often changes a share by 10 to 60% of itself, and typically moves a centre by 0.1 eV, or by 0.3 for an early metal's d and 0.7 for a metal's p."}, "notes": ["Our DFT code projects the states on free atoms' orbitals, made orthogonal by Löwdin's method, and our own script averages over energy, so counts and shares are approximate.", "A shell's centre is the mean energy of the middle 80% of its filled states, over all its element's atoms, and its marks are the means around their 10% and 90% points. Its count includes its share of the bonds, so a formally empty shell has one too.", "What a shell has below the lowest energy that is counted, as in the 2s bands of N, O and F, is left out, so its count can be short.", "Energies are from the valence-band top, and states are counted down to −12 eV, or −17 for Hg 5d. A shell may have gaps between its marks, so its centre is a mean and needn't be a level. Weight in a distant band can pull a mark far out, and the centre too.", "The shares of the highest filled and the lowest empty state are means over any states that are degenerate with them. Those within 0.3 eV can differ, since a flatter band nearby can outweigh that state.", "These states are calculated without spin–orbit coupling, which would split Hg 5d.", "The remaining notes are on the crystal's structure and ground state.", "The gap of a halide in r²SCAN is typically 25 to 35% too narrow, by our tests.", "With spin–orbit coupling a gap in r²SCAN is usually too narrow, so it needn't be nearer the real one than the gap without."], "caution": "Some of these results are doubtful; see the notes after them.", "values": {"filled_shells": {"Hg 5d": {"electrons_per_atom": 10.0, "centre_eV": -5.39, "lower_mark_eV": -5.9, "upper_mark_eV": -5.0}, "B 2p": {"electrons_per_atom": 0.8, "centre_eV": -8.71, "lower_mark_eV": -8.9, "upper_mark_eV": -7.6}, "F 2p": {"electrons_per_atom": 5.6, "centre_eV": -6.45, "lower_mark_eV": -9.3, "upper_mark_eV": -4.8}}, "shares_within_0.3_eV_of_the_valence_band_top_percent": {"F 2p": 2, "Hg 5d": 2, "B 2p": 1, "the rest": 95}, "shares_within_0.3_eV_of_the_conduction_band_bottom_percent": {"B 2p": 3, "F 2p": 1, "the rest": 96}, "shares_of_the_highest_filled_state_percent": {"F 2p": 3, "Hg 5d": 2, "B 2p": 1, "the rest": 95}, "shares_of_the_lowest_empty_state_percent": {"B 2p": 8, "F 2p": 1, "the rest": 91}}, "structure": {"cell": {"a": 10.886, "b": 6.417, "c": 6.381, "beta": 100.55}, "sites": [["Na", "4i", 0.2043, 0, 0.3242], ["Hg", "4i", 0.4725, 0, 0.7493], ["B", "4i", 0.142, 0, 0.7604], ["F", "4i", 0.0125, 0, 0.7408], ["F", "4i", 0.1993, 0, 0.9734], ["F", "8j", 0.1806, 0.1766, 0.6555]], "relaxed_in": "r²SCAN", "starting_structure": "a calculated one from the Alexandria database"}, "ground_state": {"method": "r²SCAN", "program": "our DFT code", "energy_above_hull_meV_per_atom": 76, "magnetic_order": "none"}, "notes_on_the_results": {"notes": ["The rest of the states lies in shells that aren't named, such as most elements' outer s, or in no orbital, as between the atoms. At the valence-band top and conduction-band bottom it is so large that the named shells are a poor description. Most metals' empty p shells aren't projected on, so their neighbours' counts and shares take in part of that weight."]}, "run_times": {"this_property": ["Our DFT code, r²SCAN single point with density of states (14 atoms, 100 k-points, 900-point k-mesh for the density of states): 25 s on 16 vCPUs (Intel Xeon)."]}}